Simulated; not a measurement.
{"formula": "Li2MnSn3O8", "space_group": "R-3m", "property": "Bader charges", "method": {"name": "r²SCAN+U (U = 1.7 eV on Mn), with Bader's analysis of the density", "program": "our DFT code", "known_error": "In our tests on over 100 crystals, our DFT code's and VASP's mean charges of an element differed by 0.01 e in the median, and by about 0.3 e at most, in perchlorates, where our DFT code's match a calculation with all the electrons."}, "notes": ["A Bader charge is not an oxidation state: in a salt it's usually smaller, and in an alloy it also counts how the atoms share the space.", "Our own script averages the atoms' charges, and gives any maximum of the density on a bond between two like atoms of a non-metal or metalloid to those atoms.", "The values leave out spin–orbit coupling.", "The remaining notes are on the crystal's structure and ground state.", "In our tests on oxides of divalent Mn or Ni, the gap in r²SCAN with a U was mostly too narrow, by up to 1.8 eV.", "r²SCAN+U can choose the wrong magnetic order, or give one to a crystal that really has none."], "values": {"mean_charges_e": {"Li": 0.91, "Mn": 1.52, "Sn": 2.5, "O": -1.36}, "mean_basin_volumes_Å3": {"Li": 3.6, "Mn": 10.0, "Sn": 10.1, "O": 15.7}}, "structure": {"cell": {"a": 6.242, "c": 15.41}, "sites": [["Li", "6c", 0, 0, 0.3853], ["Mn", "3a", 0, 0, 0], ["Sn", "9d", 0.5, 0, 0.5], ["O", "6c", 0, 0, 0.24], ["O", "18h", 0.1533, 0.8467, 0.0935]], "relaxed_in": "r²SCAN+U (U = 1.7 eV on Mn)", "starting_structure": "a calculated one, made by putting other elements into a structure from the Materials Project or the Crystallography Open Database and relaxing it with the learned potential PET-OMat"}, "ground_state": {"method": "r²SCAN+U", "program": "our DFT code", "energy_above_hull_meV_per_atom": 28, "magnetic_order": "antiferromagnetic"}, "run_times": {"this_property": ["Our DFT code, r²SCAN+U single point with Bader charges (28 atoms, 108 k-points, spin-polarised): 27 s on 16 vCPUs (Intel Xeon)."]}}